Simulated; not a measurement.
{"formula": "Cu2Al3", "space_group": "P-3m1", "property": "electric field gradients and quadrupole couplings", "method": {"name": "r²SCAN", "program": "dft", "known_error": "In our tests on 74 crystals, 83 quadrupole couplings of various elements lay typically 10% from the measured ones, and within 25% four times in five, though small ones can be far off."}, "notes": ["The gradients are for atoms at rest. Vzz is the tensor's principal value of largest size. A coupling is the size of eQVzz/h, for the isotope's tabulated quadrupole moment Q (Stone, IAEA, INDC(NDS)-0833, 2021). A site's number counts its element's sites in the structure's order."], "caution": "Some of these results are doubtful; see the notes after them.", "structure": {"cell": {"a": 4.102, "c": 4.988}, "sites": [["Cu", "2d", "1/3", "2/3", 0.1598], ["Al", "1a", 0, 0, 0], ["Al", "2d", "1/3", "2/3", 0.6499]], "relaxed_in": "r²SCAN", "starting_structure": "a calculated one from the Materials Project"}, "values": {"sites": {"Cu": {"Vzz_1e21_V_per_m2": 0.41, "asymmetry": 0.0, "Vzz_axis": "along c (towards a neighbouring Al)", "isotope": "63Cu", "quadrupole_coupling_size_MHz": 2.18, "highest_NQR_line_MHz": 1.09}, "Al1": {"Vzz_1e21_V_per_m2": 1.79, "asymmetry": 0.0, "isotope": "27Al", "quadrupole_coupling_size_MHz": 6.36, "highest_NQR_line_MHz": 1.91}, "Al2": {"Vzz_1e21_V_per_m2": -1.16, "asymmetry": 0.0, "isotope": "27Al", "quadrupole_coupling_size_MHz": 4.11, "highest_NQR_line_MHz": 1.23}}}, "ground_state": {"method": "r²SCAN", "program": "dft", "energy_above_hull_meV_per_atom": 30, "magnetic_order": "none"}, "notes_on_the_results": {"notes": ["By Löwdin's projections, Cu's d orbitals hold 9.69 electrons, and dxy + dx²−y² − (dxz + dyz)/2 − dz² is 0.00, with z along the axis of Vzz. These counts move charge from anions to cations, so they compare only between sites with like neighbours, and to about 0.03 electron. A positive imbalance makes Vzz more positive, but uneven p orbitals, which aren't counted, often outweigh it.", "At Al1 and Al2, a coarser mesh of k-points may change the gradient by up to a quarter, or by 0.04 × 10²¹ V/m² where it is small."]}, "run_times": {"this_property": ["r²SCAN single point with electric field gradients (5 atoms, 6,174 k-points): 4 s on 16 vCPUs (AMD EPYC).", "r²SCAN single point with electric field gradients (5 atoms, 3,159 k-points): 12 s on 4 vCPUs (AMD EPYC).", "r²SCAN single point (5 atoms, 1,152 k-points): 5 s on 4 vCPUs (AMD EPYC).", "Together these used 2.2 vCPU-minutes."]}}